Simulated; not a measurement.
{"formula": "DyHoGeCl2", "space_group": "P3m1", "property": "band gap", "method": {"name": "HSE06, without phonons or spin–orbit coupling", "program": "our DFT code", "known_error": "In our tests on six semiconductors with 4f electrons in the core, HSE06's gap was narrower than the measured one, mostly an edge of absorption, by 0.35 eV on average and by up to 0.6."}, "notes": ["Real 4f levels can lie within the gap, and absorb light below it.", "The remaining notes are on the crystal's structure and ground state.", "Dy and Ho are calculated as trivalent, with their 4f electrons held in the core, so those moments and levels are left out. Their PAW files are pslibrary's, regenerated with an added f projector that was set by agreement with VASP.", "Dy is really divalent in salts such as its diiodide, but is held trivalent here. So this crystal may really lie above a mixture that holds Dy²⁺."], "values": {"band_gap_eV": 0.36, "gap_type": "indirect", "valence_top_at": "Γ", "conduction_bottom_at": "M", "least_direct_gap_eV": 0.9, "least_direct_gap_at": "M"}, "structure": {"cell": {"a": 4.042, "c": 9.106}, "sites": [["Dy", "1a", 0, 0, 0], ["Ho", "1b", "1/3", "2/3", 0.3511], ["Ge", "1c", "2/3", "1/3", 0.1764], ["Cl", "1a", 0, 0, 0.5196], ["Cl", "1b", "1/3", "2/3", 0.8298]], "relaxed_in": "r²SCAN+rVV10", "starting_structure": "a calculated one from the Open Quantum Materials Database"}, "ground_state": {"method": "r²SCAN+rVV10", "program": "our DFT code", "energy_above_hull_meV_per_atom": 0, "band_gap_eV": 0.16, "magnetic_order_without_4f_moments": "none"}, "run_times": {"this_property": ["Our DFT code, HSE06 single point with band energies, 2 runs (5 atoms, 144 k-points): 68 s (bands at 2 k-points) and 2.5 min (bands at 6 k-points) on 16 vCPUs (Intel Xeon)."]}}